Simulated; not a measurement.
{"formula": "BaCaPd2", "space_group": "R-3m", "property": "plasma frequency and Fermi velocity", "method": {"name": "r²SCAN", "program": "The DFT code and BoltzTraP2 26.3.1", "known_error": "In our tests on 28 metals, its plasma frequencies missed the measured ones by 13% in the median and were mostly too high, most of all in the magnets Fe and FeSn, at 1.7 and 2.6 times the measured."}, "notes": ["BoltzTraP2 interpolated the bands from 4039 irreducible k-points. The sums over the Fermi surface are at 300 K, without spin–orbit coupling. The plasma frequency is Drude's, unscreened. All electrons are taken to have one mean free path λ, which isn't calculated. Correlations that make electrons heavier are left out."], "values": {"plasma_frequency_eV": 2.21, "rms_fermi_velocity_1e5_m_per_s": 4.91, "resistivity_times_mean_free_path_1e-16_ohm_m2": 52.0, "lowest_plasma_frequency_eV": 2.1, "highest_plasma_frequency_eV": 2.42, "resistivity_times_mean_free_path_along_best_axis_1e-16_ohm_m2": 42.1, "resistivity_times_mean_free_path_along_worst_axis_1e-16_ohm_m2": 58.8}, "structure": {"cell": {"a": 4.852, "c": 16.389}, "sites": [["Ba", "3a", 0, 0, 0], ["Ca", "3b", 0, 0, 0.5], ["Pd", "6c", 0, 0, 0.2074]], "relaxed_in": "r²SCAN", "starting_structure": "a calculated one from the Alexandria database"}, "ground_state": {"method": "r²SCAN", "program": "dft", "energy_above_hull_meV_per_atom": 93, "magnetic_order": "none"}, "notes_on_the_results": {"notes": ["The plasma frequency is 2.10 eV in the ab plane and 2.42 along c, with a root mean square of 2.21. On their own k-mesh, these sums have 0.22 states per eV and atom at the Fermi level.", "The resistivity times λ is 58.8 × 10⁻¹⁶ Ω m² in the ab plane and 42.1 along c, with a harmonic mean of 52.0."]}, "run_times": {"this_property": ["r²SCAN single point with band energies, 6 runs (4 atoms, 448 k-points): from 14 s (bands at 72 k-points) to 28 s (bands at 320 k-points) on 4 vCPUs (Intel Xeon), summing to 2.3 min.", "r²SCAN single point with band energies, 4 runs (4 atoms, 448 k-points): from 5 s (bands at 512 k-points) to 15 s (bands at 2,020 k-points) on 16 vCPUs, summing to 44 s.", "BoltzTraP2, band interpolation and Boltzmann transport, 4 runs (4 atoms, 2 bands): from 3 s (72 irreducible k-points) to 16 s (1,403 irreducible k-points) on 4 vCPUs (AMD EPYC), summing to 29 s.", "BoltzTraP2, band interpolation and Boltzmann transport (4 atoms, 2 bands, 4,039 irreducible k-points): 1.7 min on 32 vCPUs (AMD EPYC).", "Together these used 77 vCPU-minutes."]}}